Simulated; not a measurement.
{"material": "CuPd(110) on WO₃(001) (monoclinic tungsten trioxide structure)", "family": "metal films on oxides and halides", "design": {"metal": "CuPd(110)", "substrate": "WO3(001)"}, "interface": "CuPd(110) on WO₃(001) (monoclinic tungsten trioxide structure)", "metal_structure": "caesium chloride", "model": "A clean film on a clean face, at 0 K. It is strained to a common cell with at least six of its atoms to a layer, and never to a smaller one or a multiple of that, even where the two lattices match, so it usually meets the face at many different sites. The work of adhesion is the work to part them, or twice the metal's surface energy if that is less. The contact angle follows from it by the Young–Dupré equation.", "method": "r²SCAN+rVV10 with PAW at 450 eV, in the DFT code. The learned potential PET-MAD searched for the face's reconstruction and the film's placing, and DFT relaxed the lowest that it found, with the ceramic's lower half held and the film's outer layers rigid. There is no dipole correction. Each material's crystal and surface energy, and an insulator's band edges, were calculated once beforehand, and aren't among this design's timed runs.", "check_against_measurements": {"summary": "The work of adhesion was compared with published wetting, mostly read at second hand (Harding 1970, Ogino 1973, Li 1992, Gladkikh 2015, and others). Nearly all is of liquid drops, whose works were divided by 0.78, the median ratio of the liquids' measured tensions to the calculated surface energies. On 46 pairs, changes were 0.73 J/m² off, against 0.84 for predicting none, but changes of substrate alone were no better than predicting none, and Fe, Co and Ni on silica came out about 1 J/m² too low. So the least change is supported only for a change of metal. A single contact angle, fitted to all pairs, does better, at 0.60. Pairs that reacted in the laboratory were left out, though some are allowed here, such as Ti on MgO. The angle was not scored, and the height and the barrier are unchecked. Three pairs that were found later, on Y₂O₃ and BaTiO₃, were missed by 0.4 to 0.6 J/m², and leave those figures nearly as they are. Only 16 of the listed crystals were compared, so the rest are unchecked, as are films of Sb, Bi and compounds.", "properties": {"work of adhesion": {"bar": "missed, with an error in a change of 0.73 J/m² where at most 0.45 was allowed, and 73% of signs right where 80% were needed", "least_change_taken_as_resolved": "0.8 J/m²"}}, "failed": {"a work of adhesion's change between two substrates": "an error in a change of 0.68 J/m², against a bar of 0.45 and 0.60 for predicting no change"}}, "warnings": ["A barrier below about 1 eV may be no barrier at all, since r²SCAN's Fermi level stops near its own conduction edge, which lies up to 0.8 eV below HSE06's.", "There is no Hubbard U, and no spin unless the metal is a magnet, so electrons that pass to the oxide's cations are poorly described.", "The film is perfectly ordered, and none of its elements is let gather at a face. Its contact angle is only formal."], "work_of_adhesion_J_per_m2": 0.74, "work_to_part_J_per_m2": 0.74, "work_to_part_before_sides_relax_J_per_m2": 1.0, "work_to_part_by_PET_MAD_J_per_m2": 0.44, "given_back_as_sides_relax_J_per_m2": {"film": 0.03, "ceramic": 0.23}, "contact_angle_degrees": 128, "metal_surface_energy_J_per_m2": 1.95, "ceramic_surface_energy_mean_of_both_faces_J_per_m2": 0.64, "first_layer_above_highest_ceramic_atom_angstrom": 1.69, "first_layer_to_nearest_ceramic_atom": {"Cu–O": {"least_angstrom": 1.96, "mean_angstrom": 2.61, "film_atoms": 9, "film_atoms_near_the_least": 4, "near_means_within_angstrom": 0.35}, "Cu–W": {"least_angstrom": 3.52, "mean_angstrom": 3.86, "film_atoms": 9, "film_atoms_near_the_least": 4, "near_means_within_angstrom": 0.35}, "Pd–O": {"least_angstrom": 2.16, "mean_angstrom": 2.72, "film_atoms": 9, "film_atoms_near_the_least": 4, "near_means_within_angstrom": 0.35}, "Pd–W": {"least_angstrom": 3.65, "mean_angstrom": 3.94, "film_atoms": 9, "film_atoms_near_the_least": 5, "near_means_within_angstrom": 0.35}}, "in_the_top_angstrom_of_a_cell_of_the_bare_face": "2 O", "area_angstrom2": 108.2, "film_principal_strains": [0.0016, -0.0355], "angle_as_laid_between_film_shortest_in_plane_bond_and_face_shortest_repeat_degrees": 18.8, "k_mesh": [4, 2, 1], "electron_barrier_with_HSE06_edges_eV": 0.33, "ceramic_HSE06_gap_on_its_mesh_eV": 3.1, "barrier_range_over_the_middle_atoms_eV": 0.37, "barrier_definition": "The bulk's HSE06 conduction edge, lined up on the electrostatic potential at the slab's middle atoms, less the slab's r²SCAN+rVV10 Fermi level. The range is the span of those atoms' line-ups. That span is between single sites of a thin, relaxed slab, and isn't the mean's error. In 173 test designs the innermost atoms alone moved the mean by at most about 0.25 eV.", "bulk_HSE06_and_r2SCAN_edges_seconds_on_16_CPUs": 1172, "crystals": ["WO₃ is indexed in P21/c, with a = 7.277 Å, b = 7.432 Å, c = 10.402 Å, β = 132.9°, as DFT relaxed it. It started from the Crystallography Open Database's entry 2106382, which PET-MAD relaxed first.", "CuPd is indexed in Pm-3m, with a = 2.966 Å, as DFT relaxed it. It started from the Crystallography Open Database's entry 9008813, which PET-MAD relaxed first."], "structure_relaxed_by_PET_MAD": {"cell_angstrom": [[7.277, 0.0, 0.0], [0.0, 14.865, 0.0], [0.0, 0.0, 34.926]], "elements": ["O", "O", "O", "O", "O", "O", "O", "O", "O", "O", "W", "W", "W", "W", "O", "O", "O", "O", "W", "W", "W", "W", "O", "O", "O", "O", "O", "O", "O", "O", "O", "O", "O", "O", "O", "O", "O", "O", "O", "O", "O", "O", "W", "W", "W", "W", "O", "O", "O", "O", "W", "W", "W", "W", "O", "O", "O", "O", "O", "O", "O", "O", "O", "O", "O", "O", "O", "O", "O", "O", "O", "O", "O", "O", "W", "W", "W", "W", "O", "O", "O", "O", "W", "W", "W", "W", "O", "O", "O", "O", "O", "O", "O", "O", "O", "O", "O", "O", "O", "O", "O", "O", "O", "O", "O", "O", "W", "W", "W", "W", "O", "O", "O", "O", "W", "W", "W", "W", "O", "O", "O", "O", "O", "O", "O", "O", "O", "O", "Pd", "Pd", "Pd", "Pd", "Pd", "Pd", "Pd", "Pd", "Pd", "Cu", "Cu", "Cu", "Cu", "Cu", "Cu", "Cu", "Cu", "Cu", "Pd", "Pd", "Pd", "Pd", "Pd", "Pd", "Pd", "Pd", "Pd", "Cu", "Cu", "Cu", "Cu", "Cu", "Cu", "Cu", "Cu", "Cu", "Pd", "Pd", "Pd", "Pd", "Pd", "Pd", "Pd", "Pd", "Pd", "Cu", "Cu", "Cu", "Cu", "Cu", "Cu", "Cu", "Cu", "Cu", "Pd", "Pd", "Pd", "Pd", "Pd", "Pd", "Pd", "Pd", "Pd", "Cu", "Cu", "Cu", "Cu", "Cu", "Cu", "Cu", "Cu", "Cu"], "positions_angstrom": [[2.496, 3.862, 5.516], [2.496, 11.294, 5.516], [5.544, 0.292, 5.5], [5.544, 7.724, 5.5], [6.014, 5.604, 7.262], [6.014, 13.036, 7.262], [0.443, 0.199, 7.166], [0.443, 7.631, 7.166], [0.349, 3.53, 7.195], [0.349, 10.962, 7.195], [5.916, 3.893, 7.898], [5.916, 11.325, 7.898], [2.147, 7.356, 7.901], [2.147, 14.789, 7.901], [2.436, 1.771, 7.266], [2.436, 9.203, 7.266], [1.993, 5.554, 7.687], [1.993, 12.986, 7.687], [2.249, 3.606, 7.164], [2.249, 11.038, 7.164], [5.81, 0.164, 7.158], [5.81, 7.596, 7.158], [4.001, 7.247, 7.718], [4.001, 14.679, 7.718], [4.058, 3.915, 7.767], [4.058, 11.347, 7.767], [5.695, 1.956, 7.661], [5.695, 9.389, 7.661], [6.216, 4.09, 9.584], [6.216, 11.522, 9.584], [1.895, 0.189, 9.588], [1.895, 7.621, 9.588], [6.154, 7.292, 9.467], [6.154, 14.724, 9.467], [1.942, 3.378, 9.484], [1.942, 10.81, 9.484], [2.492, 5.518, 11.187], [2.492, 12.951, 11.187], [4.108, 3.466, 11.165], [4.108, 10.898, 11.165], [4.07, 0.284, 11.188], [4.07, 7.716, 11.188], [2.287, 7.246, 11.736], [2.287, 14.679, 11.736], [5.888, 3.876, 11.767], [5.888, 11.308, 11.767], [6.212, 1.935, 11.24], [6.212, 9.367, 11.24], [5.605, 5.664, 11.728], [5.605, 13.096, 11.728], [5.929, 0.155, 11.164], [5.929, 7.587, 11.164], [2.243, 3.537, 11.184], [2.243, 10.969, 11.184], [0.48, 4.001, 11.773], [0.48, 11.433, 11.773], [0.415, 7.172, 11.783], [0.415, 14.605, 11.783], [2.046, 1.812, 11.741], [2.046, 9.245, 11.741], [2.609, 7.055, 13.41], [2.609, 14.488, 13.41], [5.633, 3.508, 13.427], [5.633, 10.941, 13.427], [2.61, 3.924, 13.506], [2.61, 11.356, 13.506], [5.634, 0.377, 13.523], [5.634, 7.81, 13.523], [6.155, 5.586, 15.239], [6.15, 13.021, 15.24], [0.564, 0.197, 15.131], [0.571, 7.63, 15.126], [0.466, 3.447, 15.148], [0.46, 10.884, 15.137], [5.961, 3.847, 15.727], [5.955, 11.282, 15.727], [2.35, 7.265, 15.738], [2.342, 14.698, 15.735], [2.602, 1.756, 15.222], [2.601, 9.186, 15.219], [2.066, 5.485, 15.694], [2.065, 12.917, 15.699], [2.32, 3.55, 15.149], [2.314, 10.979, 15.147], [5.981, 0.155, 15.176], [5.991, 7.588, 15.174], [4.187, 7.159, 15.765], [4.182, 14.591, 15.767], [4.118, 3.902, 15.793], [4.114, 11.331, 15.794], [5.786, 1.878, 15.749], [5.792, 9.31, 15.752], [6.282, 3.958, 17.471], [6.274, 11.408, 17.47], [2.082, 0.129, 17.467], [2.095, 7.542, 17.475], [6.437, 7.23, 17.325], [6.417, 14.675, 17.35], [1.946, 3.338, 17.355], [1.923, 10.741, 17.332], [2.49, 5.474, 19.232], [2.459, 12.909, 19.117], [4.159, 3.542, 19.094], [4.145, 10.988, 19.079], [4.227, 0.13, 19.095], [4.244, 7.573, 19.088], [2.432, 7.286, 19.584], [2.41, 14.699, 19.569], [5.979, 3.788, 19.588], [5.966, 11.208, 19.584], [6.19, 1.856, 19.305], [6.207, 9.296, 19.231], [5.842, 5.638, 19.544], [5.827, 13.063, 19.6], [6.089, 0.03, 19.019], [6.11, 7.467, 18.99], [2.294, 3.534, 19.022], [2.276, 10.974, 18.993], [0.6, 3.85, 19.783], [0.59, 11.29, 19.775], [0.53, 7.269, 19.781], [0.518, 14.688, 19.791], [2.267, 1.807, 19.661], [2.262, 9.254, 19.644], [2.791, 7.186, 21.322], [2.76, 14.441, 21.29], [5.654, 3.686, 21.33], [5.629, 10.956, 21.311], [10.248, 15.701, 23.116], [5.424, 17.278, 23.108], [10.297, 20.607, 23.084], [7.91, 18.958, 23.089], [5.465, 22.255, 23.129], [10.222, 25.602, 23.13], [7.842, 23.93, 23.12], [5.368, 27.247, 23.109], [7.765, 14.037, 23.099], [5.392, 14.84, 23.079], [7.839, 16.498, 23.104], [5.478, 19.791, 22.958], [10.282, 18.146, 23.083], [7.84, 21.432, 23.084], [5.367, 24.723, 22.93], [10.321, 23.133, 22.955], [7.84, 26.427, 23.067], [10.183, 28.058, 22.888], [4.168, 13.998, 25.166], [6.6, 15.664, 25.21], [4.222, 18.987, 25.177], [9.071, 17.33, 25.212], [6.624, 20.602, 25.182], [4.207, 23.927, 25.122], [9.077, 22.295, 25.182], [6.605, 25.561, 25.173], [9.057, 27.258, 25.163], [4.199, 16.494, 25.196], [6.646, 18.137, 25.2], [4.208, 21.452, 25.213], [9.071, 19.814, 25.192], [6.64, 23.088, 25.218], [4.191, 26.398, 25.224], [9.045, 24.771, 25.219], [6.606, 28.045, 25.203], [9.024, 14.859, 25.208], [10.266, 15.667, 27.329], [5.415, 17.319, 27.329], [10.266, 20.622, 27.329], [7.841, 18.97, 27.329], [5.415, 22.274, 27.329], [10.266, 25.577, 27.329], [7.841, 23.925, 27.329], [5.415, 27.228, 27.329], [7.841, 14.015, 27.329], [5.415, 14.841, 27.329], [7.84, 16.493, 27.329], [5.415, 19.796, 27.329], [10.266, 18.144, 27.329], [7.84, 21.448, 27.329], [5.415, 24.751, 27.329], [10.266, 23.099, 27.329], [7.84, 26.402, 27.329], [10.266, 28.054, 27.329], [4.202, 14.015, 29.426], [6.628, 15.667, 29.426], [4.202, 18.97, 29.426], [9.053, 17.319, 29.426], [6.628, 20.622, 29.426], [4.202, 23.925, 29.426], [9.053, 22.274, 29.426], [6.628, 25.577, 29.426], [9.053, 27.228, 29.426], [4.202, 16.493, 29.426], [6.628, 18.144, 29.426], [4.202, 21.448, 29.426], [9.053, 19.796, 29.426], [6.628, 23.099, 29.426], [4.202, 26.402, 29.426], [9.053, 24.751, 29.426], [6.628, 28.054, 29.426], [9.053, 14.841, 29.426]]}, "structure_relaxed_by_DFT": {"cell_angstrom": [[7.277, 0.0, 0.0], [0.0, 14.865, 0.0], [0.0, 0.0, 34.926]], "elements": ["O", "O", "O", "O", "O", "O", "O", "O", "O", "O", "W", "W", "W", "W", "O", "O", "O", "O", "W", "W", "W", "W", "O", "O", "O", "O", "O", "O", "O", "O", "O", "O", "O", "O", "O", "O", "O", "O", "O", "O", "O", "O", "W", "W", "W", "W", "O", "O", "O", "O", "W", "W", "W", "W", "O", "O", "O", "O", "O", "O", "O", "O", "O", "O", "O", "O", "O", "O", "O", "O", "O", "O", "O", "O", "W", "W", "W", "W", "O", "O", "O", "O", "W", "W", "W", "W", "O", "O", "O", "O", "O", "O", "O", "O", "O", "O", "O", "O", "O", "O", "O", "O", "O", "O", "O", "O", "W", "W", "W", "W", "O", "O", "O", "O", "W", "W", "W", "W", "O", "O", "O", "O", "O", "O", "O", "O", "O", "O", "Pd", "Pd", "Pd", "Pd", "Pd", "Pd", "Pd", "Pd", "Pd", "Cu", "Cu", "Cu", "Cu", "Cu", "Cu", "Cu", "Cu", "Cu", "Pd", "Pd", "Pd", "Pd", "Pd", "Pd", "Pd", "Pd", "Pd", "Cu", "Cu", "Cu", "Cu", "Cu", "Cu", "Cu", "Cu", "Cu", "Pd", "Pd", "Pd", "Pd", "Pd", "Pd", "Pd", "Pd", "Pd", "Cu", "Cu", "Cu", "Cu", "Cu", "Cu", "Cu", "Cu", "Cu", "Pd", "Pd", "Pd", "Pd", "Pd", "Pd", "Pd", "Pd", "Pd", "Cu", "Cu", "Cu", "Cu", "Cu", "Cu", "Cu", "Cu", "Cu"], "positions_angstrom": [[2.496, 3.862, 5.516], [2.496, 11.294, 5.516], [5.544, 0.292, 5.5], [5.544, 7.724, 5.5], [6.014, 5.604, 7.262], [6.014, 13.036, 7.262], [0.443, 0.199, 7.166], [0.443, 7.631, 7.166], [0.349, 3.53, 7.195], [0.349, 10.962, 7.195], [5.916, 3.893, 7.898], [5.916, 11.325, 7.898], [2.147, 7.356, 7.901], [2.147, 14.789, 7.901], [2.436, 1.771, 7.266], [2.436, 9.203, 7.266], [1.993, 5.554, 7.687], [1.993, 12.986, 7.687], [2.249, 3.606, 7.164], [2.249, 11.038, 7.164], [5.81, 0.164, 7.158], [5.81, 7.596, 7.158], [4.001, 7.247, 7.718], [4.001, 14.679, 7.718], [4.058, 3.915, 7.767], [4.058, 11.347, 7.767], [5.695, 1.956, 7.661], [5.695, 9.389, 7.661], [6.216, 4.09, 9.584], [6.216, 11.522, 9.584], [1.895, 0.189, 9.588], [1.895, 7.621, 9.588], [6.154, 7.292, 9.467], [6.154, 14.724, 9.467], [1.942, 3.378, 9.484], [1.942, 10.81, 9.484], [2.492, 5.518, 11.187], [2.492, 12.951, 11.187], [4.108, 3.466, 11.165], [4.108, 10.898, 11.165], [4.07, 0.284, 11.188], [4.07, 7.716, 11.188], [2.287, 7.246, 11.736], [2.287, 14.679, 11.736], [5.888, 3.876, 11.767], [5.888, 11.308, 11.767], [6.212, 1.935, 11.24], [6.212, 9.367, 11.24], [5.605, 5.664, 11.728], [5.605, 13.096, 11.728], [5.929, 0.155, 11.164], [5.929, 7.587, 11.164], [2.243, 3.537, 11.184], [2.243, 10.969, 11.184], [0.48, 4.001, 11.773], [0.48, 11.433, 11.773], [0.415, 7.172, 11.783], [0.415, 14.605, 11.783], [2.046, 1.812, 11.741], [2.046, 9.245, 11.741], [2.609, 7.055, 13.41], [2.609, 14.488, 13.41], [5.633, 3.508, 13.427], [5.633, 10.941, 13.427], [2.61, 3.924, 13.506], [2.61, 11.356, 13.506], [5.634, 0.377, 13.523], [5.634, 7.81, 13.523], [6.17, 5.595, 15.215], [6.168, 13.03, 15.216], [0.558, 0.238, 15.123], [0.562, 7.671, 15.123], [0.472, 3.451, 15.135], [0.469, 10.887, 15.134], [5.98, 3.833, 15.737], [5.977, 11.268, 15.741], [2.321, 7.307, 15.751], [2.318, 14.74, 15.747], [2.615, 1.778, 15.232], [2.614, 9.207, 15.228], [2.05, 5.512, 15.676], [2.05, 12.945, 15.682], [2.335, 3.587, 15.164], [2.332, 11.017, 15.163], [5.964, 0.134, 15.184], [5.968, 7.568, 15.183], [4.171, 7.169, 15.762], [4.169, 14.6, 15.765], [4.126, 3.943, 15.788], [4.124, 11.374, 15.785], [5.769, 1.892, 15.739], [5.772, 9.327, 15.743], [6.305, 3.964, 17.468], [6.295, 11.418, 17.471], [2.059, 0.159, 17.472], [2.07, 7.572, 17.481], [6.425, 7.232, 17.313], [6.422, 14.673, 17.334], [1.946, 3.38, 17.342], [1.944, 10.786, 17.32], [2.52, 5.492, 19.21], [2.508, 12.925, 19.104], [4.158, 3.506, 19.08], [4.156, 10.944, 19.095], [4.241, 0.165, 19.08], [4.244, 7.612, 19.098], [2.419, 7.345, 19.598], [2.424, 14.758, 19.577], [5.976, 3.758, 19.592], [5.985, 11.177, 19.6], [6.225, 1.844, 19.315], [6.245, 9.292, 19.234], [5.808, 5.632, 19.516], [5.803, 13.056, 19.582], [6.102, 0.002, 19.013], [6.102, 7.441, 18.99], [2.293, 3.593, 19.014], [2.294, 11.032, 18.988], [0.595, 3.88, 19.782], [0.601, 11.323, 19.776], [0.522, 7.234, 19.788], [0.53, 14.649, 19.786], [2.239, 1.828, 19.658], [2.226, 9.272, 19.632], [2.779, 7.199, 21.324], [2.784, 14.462, 21.282], [5.64, 3.703, 21.324], [5.661, 10.966, 21.326], [10.252, 15.716, 23.058], [5.424, 17.287, 23.047], [10.311, 20.608, 23.011], [7.927, 18.969, 23.03], [5.469, 22.27, 23.075], [10.214, 25.614, 23.076], [7.843, 23.94, 23.043], [5.357, 27.271, 23.037], [7.749, 14.048, 23.038], [5.389, 14.859, 23.058], [7.84, 16.508, 23.041], [5.509, 19.812, 22.914], [10.287, 18.152, 23.059], [7.838, 21.438, 23.019], [5.345, 24.732, 22.915], [10.338, 23.148, 22.934], [7.84, 26.444, 23.008], [10.158, 28.065, 22.862], [4.165, 14.005, 25.106], [6.61, 15.684, 25.145], [4.232, 19.002, 25.111], [9.067, 17.33, 25.146], [6.63, 20.619, 25.118], [4.206, 23.937, 25.085], [9.074, 22.299, 25.116], [6.61, 25.578, 25.11], [9.052, 27.26, 25.104], [4.201, 16.504, 25.135], [6.654, 18.151, 25.129], [4.209, 21.463, 25.142], [9.078, 19.818, 25.123], [6.645, 23.104, 25.145], [4.192, 26.409, 25.153], [9.04, 24.774, 25.147], [6.602, 28.06, 25.133], [9.022, 14.862, 25.135], [10.269, 15.674, 27.25], [5.418, 17.325, 27.25], [10.269, 20.628, 27.25], [7.843, 18.977, 27.25], [5.418, 22.28, 27.25], [10.269, 25.583, 27.25], [7.843, 23.932, 27.25], [5.418, 27.235, 27.25], [7.843, 14.022, 27.25], [5.418, 14.848, 27.25], [7.843, 16.499, 27.25], [5.418, 19.803, 27.25], [10.269, 18.151, 27.25], [7.843, 21.454, 27.25], [5.418, 24.758, 27.25], [10.269, 23.106, 27.25], [7.843, 26.409, 27.25], [10.269, 28.061, 27.25], [4.205, 14.022, 29.348], [6.631, 15.674, 29.348], [4.205, 18.977, 29.348], [9.056, 17.325, 29.348], [6.631, 20.628, 29.348], [4.205, 23.932, 29.348], [9.056, 22.28, 29.348], [6.631, 25.583, 29.348], [9.056, 27.235, 29.348], [4.205, 16.499, 29.348], [6.631, 18.151, 29.348], [4.205, 21.454, 29.348], [9.056, 19.803, 29.348], [6.631, 23.106, 29.348], [4.205, 26.409, 29.348], [9.056, 24.758, 29.348], [6.631, 28.061, 29.348], [9.056, 14.848, 29.348]]}, "run_times": ["search of a film's placings with PET-MAD (200 atoms): 283 s on 16 vCPUs (AMD EPYC).", "r²SCAN+rVV10 relaxation of a slab, 5 runs (72 to 200 atoms): 122 to 1,541 s each on 16 vCPUs (AMD EPYC, Intel Xeon).", "r²SCAN+rVV10 levels of a slab (200 atoms): 294 s on 16 vCPUs (AMD EPYC)."]}